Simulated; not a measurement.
{"formula": "Ca2PdZn", "space_group": "P2_1/m", "property": "electric field gradients and quadrupole couplings", "method": {"name": "r²SCAN", "program": "our DFT code", "known_error": "In our tests on 74 crystals, 83 quadrupole couplings of various elements lay typically 10% from the measured ones, and within 25% four times in five, though small ones can be far off."}, "notes": ["The gradients are for atoms at rest. Vzz is the tensor's principal value of largest size. A coupling is the size of eQVzz/h, for the isotope's tabulated quadrupole moment Q (Stone, IAEA, INDC(NDS)-0833, 2021). A site's number counts its element's sites in the structure's order.", "The gradient at Pd is what is left of large parts that cancel. In our repeats of gradients over 0.3 × 10²¹ V/m² that passed our other checks, our DFT code's and VASP's sizes differed by over a quarter at 3 of 36 sites of Pd and 12 of 55 of Pt."], "caution": "Some of these results are doubtful; see the notes after them.", "structure": {"cell": {"a": 5.87, "b": 4.324, "c": 8.329, "beta": 109.73}, "sites": [["Ca", "2e", 0.2039, 0.25, 0.4259], ["Ca", "2e", 0.7239, 0.25, 0.9313], ["Pd", "2e", 0.1612, 0.25, 0.7814], ["Zn", "2e", 0.6498, 0.25, 0.2794]], "relaxed_in": "r²SCAN", "starting_structure": "a calculated one from the Open Quantum Materials Database"}, "values": {"sites": {"Ca1": {"Vzz_1e21_V_per_m2": -1.02, "asymmetry": 0.6, "isotope": "43Ca", "quadrupole_coupling_size_MHz": 1.01, "highest_NQR_line_MHz": 0.208}, "Ca2": {"Vzz_1e21_V_per_m2": -0.68, "asymmetry": 0.64, "isotope": "43Ca", "quadrupole_coupling_size_MHz": 0.674, "highest_NQR_line_MHz": 0.138}, "Pd": {"Vzz_1e21_V_per_m2": -3.81, "asymmetry": 0.94, "isotope": "105Pd", "quadrupole_coupling_size_MHz": 60.8, "highest_NQR_line_MHz": 16.3}, "Zn": {"Vzz_1e21_V_per_m2": 5.65, "asymmetry": 0.59, "Vzz_axis": "at 89° to its shortest bond (to Pd)", "isotope": "67Zn", "quadrupole_coupling_size_MHz": 16.7, "highest_NQR_line_MHz": 4.72}}}, "ground_state": {"method": "r²SCAN", "program": "our DFT code", "energy_above_hull_meV_per_atom": 1, "magnetic_order": "none"}, "notes_on_the_results": {"notes": ["At Ca1, Ca2 and Pd, a coarser mesh of k-points may change the gradient by up to a quarter, or by 0.04 × 10²¹ V/m² where it is small.", "Where the asymmetry is near 1, Vzz's sign and axis say little."]}, "run_times": {"this_property": ["Our DFT code, r²SCAN single point with electric field gradients, 2 runs (8 atoms): 17 s (968 k-points) and 41 s (2,100 k-points) on 16 vCPUs (AMD EPYC)."]}}